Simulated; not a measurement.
{"formula": "RbK(N3)2", "space_group": "I422", "property": "effective masses", "method": {"name": "r²SCAN without spin–orbit coupling or phonons, as the bare bands' conductivity masses, averaged over each edge's carriers at 300 K", "program": "The DFT code and BoltzTraP2 26.3.1", "known_error": "In our tests against HSE06 with spin–orbit coupling, r²SCAN's mean masses were 8% off for the electrons of 12 semiconductors and 13% off for the holes of nine, which were mostly too light."}, "notes": ["A carrier's mass is the harmonic mean over directions.", "The distance to the next band is the least at one k-point, among the states within 0.1 eV of the edge.", "Coordinates of k are in the reciprocal axes of the conventional cell.", "The remaining notes are on the crystal's structure and ground state.", "r²SCAN makes azides too stable beside N₂. So an azide can seem stable though the real one would release energy by giving off N₂.", "The gap in r²SCAN is typically 20 to 30% too narrow, by our tests."], "structure": {"cell": {"a": 6.218, "c": 7.269}, "sites": [["Rb", "2a", 0, 0, 0], ["K", "2b", 0, 0, 0.5], ["N", "4d", 0, 0.5, 0.25], ["N", "8j", 0.3662, 0.8662, 0.25]], "relaxed_in": "r²SCAN", "starting_structure": "a calculated one from the Open Quantum Materials Database"}, "values": {"electron_mass_mₑ": 1.2, "electron_masses_by_direction_mₑ": {"in the ab plane": 0.95, "along c": 2.7}, "electron_density_of_states_mass_mₑ": 1.3, "effective_density_of_conduction_states_at_300_K_per_cm3": 3.7e+19, "conduction_bottom_at": "zone-boundary point k = (0, 0, 1)", "distance_to_the_next_conduction_band_eV": 0.14, "hole_mass_mₑ": 2.2, "hole_masses_by_direction_mₑ": {"in the ab plane": 1.6, "along c": 16}, "hole_density_of_states_mass_mₑ": 2.8, "effective_density_of_valence_states_at_300_K_per_cm3": 1.2e+20, "valence_top_at": "zone-boundary point k = (0, 0, 1)", "distance_to_the_next_valence_band_eV": 0.22}, "ground_state": {"method": "r²SCAN", "program": "dft", "energy_above_hull_meV_per_atom": 5, "magnetic_order": "none"}, "run_times": {"this_property": ["r²SCAN single point with band energies, 3 runs (8 atoms, 4×4×4 k-mesh): from 11 s (bands at 46 k-points) to 20 s (bands at 178 k-points) on 4 vCPUs (Intel Xeon), summing to 44 s.", "r²SCAN single point with band energies, 2 runs (8 atoms, 4×4×4 k-mesh, bands at 320 k-points): 6 to 7 s each on 16 vCPUs (AMD EPYC).", "BoltzTraP2, band interpolation and Boltzmann transport (8 atoms, 5 bands, 257 irreducible k-points): 6 s on 4 vCPUs (AMD EPYC).", "Together these used 6.8 vCPU-minutes."]}}